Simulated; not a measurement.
{"material": "amorphous Sn₅₄Ga₃₀In₁₆ oxide", "family": "amorphous oxide semiconductors", "design": {"base": "Sn", "second": "Ga", "second_percent": 30, "third": "In", "third_percent": 16, "fourth": null, "fourth_percent": 0}, "nominal_atomic_percent": {"Ga": 10.83, "In": 5.78, "O": 63.9, "Sn": 19.49}, "method": "One cell of this glass, which learned potentials quenched from the melt and DFT then relaxed. One cell's values scatter about the glass's. Springs kept the hot anions from pairing. So fast a quench leaves more disorder than a real glass has, and the composition may really crystallise or unmix. VASP then calculated the cells in r²SCAN+rVV10 at one k-point, without spin. A cell counts as relaxed if no force is over 0.15 eV/Å. A learned potential proposes how the ions follow a strain or a field, and directions in which it slides are pinned. That can leave one cell's modulus a fifth too high. The moduli are Voigt's averages, an upper bound. Neighbours are counted within 1.32 times the cation's usual distance to its three nearest anions, and their means are over the cations. The mean bond length averages each kind of bond's median. The formation energy is from the elements' crystals and molecules, whose runs had their own cutoff and k-meshes, with no correction. The electrons' responses are plain r²SCAN's. ε∞ is from our DFT code, by perturbation theory on a 3×3×3 mesh, with the cells as VASP had relaxed them. The ions' part of κ is VASP's, with Born charges from a finite field at one k-point. The spectrum is VASP's, of independent electrons on a 3×3×3 mesh, with the empty bands raised by HSE06's shift. Tauc's line is fitted where α is 30,000 to 200,000 per cm, and no gap is given where it ends well below the cells' lowest transitions. The index is at 633 nm, from our DFT code's ε∞, with that spectrum's dispersion.", "check_against_measurements": {"summary": "Against measurements on dense films and bulk glasses of oxides and oxynitrides, this method's mean error, and its root-mean-square error in a change, were: density 1% low and 5% (45 cases); Young's modulus 18% low and 21% (29 cases); index 1% high and 3% (34 cases); dielectric constant κ 3% low and 37% (76 cases); Tauc gap 13% low and 23% (31 cases, and 1 with no value). Over amorphous materials of all sorts, they were 1% high and 2% for 50 bond lengths, and 1% high and 13% for 53 coordination numbers. No formation energy or thermal conductivity was compared. Those cases had ε∞ from VASP's finite field at one k-point, so the index and κ with our DFT code's ε∞ haven't been compared with measurements.", "properties": {"density": {"bar": "met", "least_change_taken_as_resolved": "12%"}, "Young's modulus": {"bar": "missed, with an error in a change of 21% (23% among films), against a bar of 11% and 64% for predicting no change", "least_change_taken_as_resolved": "26%"}, "refractive index": {"bar": "missed, with an error in a change of 4.1% among films, against a bar of 3.5% and 19% for predicting no change", "least_change_taken_as_resolved": "7%"}, "dielectric constant κ": {"bar": "missed, with an error in a change of 37% (45% among films), against a bar of 15% and 90% for predicting no change", "least_change_taken_as_resolved": "57%"}, "mean bond length": {"bar": "missed, with an error in a change of 2.7% among films, against a bar of 2% and 22% for predicting no change", "least_change_taken_as_resolved": "4%"}, "mean coordination number": {"bar": "missed, with an error in a change of 13% (15% among films), against a bar of 10% and 69% for predicting no change", "least_change_taken_as_resolved": "17%"}}}, "atoms_in_the_cell": {"Ga": 11, "In": 5, "O": 62, "Sn": 19}, "density_g_per_cm3": 6.184, "youngs_modulus_gpa": 126.556, "mean_coordination": 5.514, "mean_bond_length_angstrom": 2.038, "formation_energy_ev_per_atom": -1.822, "static_dielectric_constant": 13.263, "refractive_index": 2.071, "tauc_gap_ev": 2.466, "bulk_modulus_gpa": 116.684, "shear_modulus_gpa": 47.966, "electronic_dielectric_constant": 4.089, "hse06_gap_between_levels_at_gamma_ev": 2.393, "failures": [], "structure_from_the_learned_potential": {"cubic_cell_side_angstrom": 10.735, "positions_angstrom": {"Ga": [[9.221, 5.022, 3.168], [2.985, 7.08, 1.395], [0.864, 6.681, 4.029], [9.675, 1.617, 3.204], [9.61, 5.409, 10.222], [3.494, 8.338, 3.883], [10.319, 4.315, 6.942], [3.977, 4.348, 0.379], [7.446, 1.189, 1.151], [0.067, 7.231, 7.75], [9.164, 8.264, 2.824]], "In": [[3.869, 0.21, 6.028], [8.743, 8.406, 10.519], [5.26, 2.124, 3.069], [3.035, 8.784, 9.121], [1.473, 3.923, 9.286]], "O": [[1.955, 5.577, 5.121], [0.513, 4.918, 0.105], [4.436, 9.663, 7.748], [7.804, 5.12, 9.789], [4.405, 9.931, 10.53], [0.322, 5.289, 2.911], [5.513, 5.515, 0.185], [8.202, 1.083, 4.458], [3.776, 1.1, 2.059], [6.913, 10.573, 10.666], [9.081, 0.449, 1.715], [0.363, 0.611, 4.013], [0.647, 2.995, 6.246], [9.476, 3.322, 3.986], [10.072, 0.64, 6.824], [0.146, 1.869, 9.466], [7.602, 1.263, 8.285], [6.112, 4.112, 8.281], [3.259, 1.827, 4.879], [6.234, 0.206, 2.466], [5.066, 1.435, 7.288], [2.099, 10.714, 9.361], [7.633, 5.072, 4.393], [7.356, 8.675, 2.453], [8.486, 3.565, 6.677], [2.447, 2.469, 8.058], [4.544, 7.014, 8.081], [2.428, 2.892, 0.334], [9.453, 6.812, 3.948], [3.571, 4.531, 9.314], [5.666, 10.072, 5.354], [7.368, 2.679, 2.39], [4.713, 1.773, 9.807], [7.675, 2.629, 10.58], [5.155, 3.419, 1.442], [8.599, 5.258, 1.438], [10.042, 8.207, 1.304], [1.925, 3.012, 3.318], [1.79, 10.589, 6.492], [1.186, 5.374, 7.759], [9.819, 8.803, 7.085], [1.536, 0.233, 1.291], [9.835, 4.072, 8.757], [1.842, 7.838, 7.647], [6.983, 6.769, 7.318], [2.664, 7.349, 10.439], [5.767, 2.797, 4.885], [3.092, 10.072, 4.166], [10.592, 2.444, 1.644], [7.076, 8.118, 5.149], [9.21, 9.476, 4.229], [0.938, 8.131, 5.134], [2.127, 7.531, 2.943], [4.477, 8.119, 2.196], [9.854, 6.07, 6.519], [4.076, 7.576, 5.518], [6.721, 7.874, 10.371], [6.986, 9.512, 7.971], [9.667, 10.158, 9.77], [9.828, 7.038, 9.34], [2.918, 5.221, 1.604], [3.711, 4.375, 6.527]], "Sn": [[10.571, 0.793, 0.375], [1.085, 1.061, 7.88], [5.843, 9.163, 1.105], [7.219, 10.027, 4.091], [2.283, 3.561, 5.263], [0.098, 9.85, 5.482], [5.687, 8.348, 6.664], [4.372, 3.13, 8.075], [6.13, 6.146, 9.106], [7.94, 3.244, 8.63], [3.172, 0.933, 0.129], [6.967, 4.197, 0.953], [7.684, 3.038, 4.907], [8.793, 10.372, 7.963], [1.241, 3.983, 1.726], [5.772, 0.247, 8.88], [2.189, 0.904, 3.255], [8.164, 6.56, 5.627], [2.914, 6.293, 6.845]]}}, "structure_relaxed_by_dft": {"cubic_cell_side_angstrom": 10.721, "positions_angstrom": {"Ga": [[9.212, 5.016, 3.169], [2.997, 7.052, 1.393], [0.845, 6.682, 4.018], [9.663, 1.617, 3.209], [9.601, 5.417, 10.233], [3.475, 8.317, 3.883], [10.301, 4.294, 6.928], [3.976, 4.324, 0.38], [7.432, 1.187, 1.16], [0.065, 7.217, 7.733], [9.159, 8.268, 2.805]], "In": [[3.862, 0.206, 6.024], [8.72, 8.403, 10.493], [5.239, 2.114, 3.082], [3.014, 8.787, 9.116], [1.478, 3.93, 9.272]], "O": [[1.948, 5.567, 5.107], [0.531, 4.927, 0.109], [4.427, 9.651, 7.747], [7.791, 5.117, 9.778], [4.378, 9.916, 10.533], [0.324, 5.278, 2.9], [5.509, 5.509, 0.206], [8.179, 1.08, 4.463], [3.767, 1.096, 2.052], [6.896, 10.552, 10.647], [9.068, 0.436, 1.722], [0.364, 0.604, 4.01], [0.665, 2.961, 6.26], [9.49, 3.323, 4.014], [10.05, 0.642, 6.802], [0.128, 1.878, 9.441], [7.604, 1.265, 8.299], [6.111, 4.105, 8.278], [3.267, 1.83, 4.872], [6.224, 0.212, 2.463], [5.084, 1.433, 7.265], [2.076, 10.714, 9.341], [7.615, 5.073, 4.384], [7.341, 8.659, 2.446], [8.476, 3.551, 6.671], [2.464, 2.465, 8.054], [4.54, 6.997, 8.06], [2.423, 2.886, 0.328], [9.451, 6.813, 3.946], [3.581, 4.53, 9.296], [5.651, 10.054, 5.345], [7.378, 2.7, 2.416], [4.708, 1.77, 9.789], [7.668, 2.626, 10.582], [5.16, 3.378, 1.43], [8.601, 5.255, 1.431], [10.037, 8.192, 1.279], [1.898, 2.995, 3.319], [1.787, 10.576, 6.485], [1.191, 5.366, 7.741], [9.786, 8.784, 7.063], [1.518, 0.232, 1.291], [9.83, 4.073, 8.755], [1.839, 7.836, 7.644], [6.984, 6.754, 7.316], [2.707, 7.312, 10.41], [5.751, 2.814, 4.888], [3.084, 10.06, 4.158], [10.559, 2.453, 1.629], [7.056, 8.104, 5.139], [9.197, 9.468, 4.228], [0.962, 8.129, 5.134], [2.103, 7.532, 2.919], [4.481, 8.095, 2.203], [9.845, 6.054, 6.496], [4.068, 7.558, 5.514], [6.695, 7.856, 10.349], [6.975, 9.5, 7.947], [9.644, 10.153, 9.752], [9.804, 7.036, 9.323], [2.931, 5.192, 1.63], [3.713, 4.372, 6.51]], "Sn": [[10.547, 0.798, 0.367], [1.075, 1.091, 7.845], [5.827, 9.144, 1.097], [7.206, 10.016, 4.087], [2.283, 3.559, 5.25], [0.1, 9.836, 5.476], [5.676, 8.33, 6.662], [4.379, 3.125, 8.05], [6.113, 6.137, 9.103], [7.941, 3.245, 8.63], [3.161, 0.93, 0.124], [6.962, 4.197, 0.964], [7.671, 3.04, 4.893], [8.779, 10.359, 7.942], [1.239, 3.975, 1.722], [5.768, 0.253, 8.864], [2.184, 0.896, 3.247], [8.153, 6.558, 5.621], [2.909, 6.288, 6.834]]}}, "run_times": ["r²SCAN response to a field in our DFT code, 4 runs (97 atoms): 26 to 29 s each on one H100."]}